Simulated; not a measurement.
{"formula": "Ca6NbO8", "space_group": "Fm-3m", "property": "phonon spectrum", "method": {"name": "harmonic phonons by finite displacements in r²SCAN", "program": "The DFT code for the forces and phonopy 4.13 for the interpolation, with our own scripts for the force constants and sums", "known_error": "In our tests of r²SCAN on magnetic insulators, mostly with a U, the highest optical frequency at Γ, without any longitudinal shift, was typically 1% from the measured one and at worst 35% (17 crystals), and the entropy, which lacks the spins' part, up to 22% too low (4)."}, "notes": ["The force constants are from frozen waves at 4 distinct wavevectors, on a superlattice that is at least 13 Å across.", "Its magnetic state has less symmetry than its space group, as has any distortion that comes with it, which can split modes, and where it makes two kinds of one named point, the softer is listed.", "The sums over the modes are given whether or not the crystal survives to each temperature, and leave out anharmonicity, thermal expansion and the spins' part.", "An instability between the calculated wavevectors could be missed, as could a weak one to a uniform strain.", "The Debye temperature is that of a Debye spectrum with the same mean frequency, and can lie far from the usual one, which rests on the sound waves.", "The dispersion's lines are in the reciprocal axes of the conventional cell, and run from Γ up to the wave that doubles the primitive cell. A point with * is interpolated, which is least sure for the lowest branches, and can make a real mode imaginary. The moments make some equivalent directions unlike. Each line is only one of those, and its indices don't say which. Without the LO–TO splitting, its longitudinal modes may be too low at ζ = 0, and any interpolated point is less sure.", "The remaining notes are on the crystal's structure and ground state.", "r²SCAN can choose the wrong magnetic order, or give one to a crystal that really has none."], "caution": "Some of these results are doubtful; see the notes after them.", "values": {"has_imaginary_modes": false, "highest_frequency_cm-1": 603, "optical_frequencies_at_gamma_cm-1": [123, 130, 130, 166, 172, 172, 197, 198, 198, 207, 214, 265, 265, 270, 297, 297, 297, 297, 297, 307, 307, 313, 316, 321, 321, 335, 335, 335, 349, 391, 393, 393, 393, 420, 423, 425, 425, 463, 463, 472, 482, 603], "frequencies_at_zone_boundary_cm-1": {"L": [102, 102, 130, 145, 150, 158, 159, 181, 199, 201, 223, 228, 230, 237, 247, 248, 258, 275, 284, 291, 302, 303, 305, 314, 316, 320, 327, 328, 332, 336, 348, 355, 358, 388, 390, 395, 411, 429, 434, 434, 451, 458, 480, 555, 575], "X": [115, 115, 129, 136, 140, 172, 181, 184, 197, 198, 201, 228, 231, 232, 241, 262, 270, 276, 277, 285, 301, 302, 306, 311, 313, 320, 328, 329, 332, 338, 352, 355, 361, 368, 388, 397, 398, 405, 417, 438, 488, 490, 491, 510, 568]}, "dispersion_cm-1": {"(ζ, 0, 0)": {"ζ = 0": [0, 0, 0, 123, 130, 130, 166, 172, 172, 197, 198, 198, 207, 214, 265, 265, 270, 297, 297, 297, 297, 297, 307, 307, 313, 316, 321, 321, 335, 335, 335, 349, 391, 393, 393, 393, 420, 423, 425, 425, 463, 463, 472, 482, 603], "ζ = 1/2*": [68, 73, 119, 136, 137, 143, 164, 166, 193, 200, 206, 212, 215, 215, 261, 261, 276, 282, 289, 293, 296, 301, 305, 308, 310, 319, 327, 333, 342, 344, 348, 351, 372, 373, 376, 399, 404, 405, 443, 443, 447, 461, 488, 507, 589], "ζ = 1": [115, 115, 129, 136, 140, 172, 181, 184, 197, 198, 201, 228, 231, 232, 241, 262, 270, 276, 277, 285, 301, 302, 306, 311, 313, 320, 328, 329, 332, 338, 352, 355, 361, 368, 388, 397, 398, 405, 417, 438, 488, 490, 491, 510, 568]}, "(ζ, ζ, 0)": {"ζ = 0": [0, 0, 0, 123, 130, 130, 166, 172, 172, 197, 198, 198, 207, 214, 265, 265, 270, 297, 297, 297, 297, 297, 307, 307, 313, 316, 321, 321, 335, 335, 335, 349, 391, 393, 393, 393, 420, 423, 425, 425, 463, 463, 472, 482, 603], "ζ = 1/2*": [93, 103, 128, 139, 147, 165, 168, 173, 180, 200, 205, 215, 231, 235, 249, 256, 276, 280, 283, 284, 295, 301, 306, 307, 310, 327, 329, 329, 330, 340, 346, 349, 369, 384, 391, 404, 405, 408, 417, 442, 456, 458, 496, 525, 581], "ζ = 1": [119, 119, 138, 138, 138, 189, 190, 190, 194, 212, 212, 221, 237, 245, 245, 245, 258, 258, 270, 291, 291, 308, 311, 311, 312, 316, 322, 322, 340, 340, 353, 353, 367, 368, 398, 400, 400, 421, 438, 444, 479, 479, 493, 530, 547]}, "(ζ, ζ, ζ)": {"ζ = 0": [0, 0, 0, 123, 130, 130, 166, 172, 172, 197, 198, 198, 207, 214, 265, 265, 270, 297, 297, 297, 297, 297, 307, 307, 313, 316, 321, 321, 335, 335, 335, 349, 391, 393, 393, 393, 420, 423, 425, 425, 463, 463, 472, 482, 603], "ζ = 1/4*": [65, 65, 115, 128, 139, 141, 166, 172, 185, 198, 205, 209, 215, 222, 263, 263, 273, 285, 291, 293, 298, 304, 305, 310, 312, 319, 330, 332, 338, 340, 344, 359, 372, 384, 387, 392, 399, 415, 432, 436, 451, 460, 482, 523, 591], "ζ = 1/2": [102, 102, 130, 145, 150, 158, 159, 181, 199, 201, 223, 228, 230, 237, 247, 248, 258, 275, 284, 291, 302, 303, 305, 314, 316, 320, 327, 328, 332, 336, 348, 355, 358, 388, 390, 395, 411, 429, 434, 434, 451, 458, 480, 555, 575]}}, "density_of_states": {"bin_width_cm-1": 40, "percent_of_modes": [0, 1, 3, 9, 8, 10, 9, 17, 16, 8, 8, 5, 3, 2, 2, 0]}, "mean_frequency_cm-1": 303, "mean_frequency_by_element_cm-1": {"Ca": 233, "Nb": 229, "O": 366}, "debye_temperature_of_the_mean_frequency_K": 582, "widest_gap_cm-1": 0, "zero_point_energy_meV_per_atom": 56.4, "vibrational_free_energy_meV_per_atom": {"50 K": 56, "100 K": 55, "200 K": 47, "298 K": 31, "600 K": -58, "1000 K": -233}, "vibrational_entropy_J_per_K_mol_atoms": {"50 K": 0.6, "100 K": 3.6, "200 K": 12.3, "298 K": 19.8, "600 K": 35.5, "1000 K": 47.9}, "isochoric_heat_capacity_J_per_K_mol_atoms": {"50 K": 1.8, "100 K": 7.8, "200 K": 16.9, "298 K": 20.6, "600 K": 23.7, "1000 K": 24.5}, "isochoric_specific_heat_at_298_K_J_per_g_K": 0.671, "mean_on_site_force_constant_N_per_m": {"Ca": 144, "Nb": 371, "O": 134}, "rms_displacement_along_one_axis_at_298_K_Å": {"Ca": 0.075, "Nb": 0.059, "O": 0.077}, "rms_displacement_along_one_axis_at_0_K_Å": {"Ca": 0.046, "Nb": 0.032, "O": 0.057}}, "structure": {"cell": {"a": 9.494}, "sites": [["Ca", "24d", 0, 0.25, 0.25], ["Nb", "4a", 0, 0, 0], ["O", "8c", 0.25, 0.25, 0.25], ["O", "24e", 0.2199, 0, 0]], "relaxed_in": "r²SCAN", "starting_structure": "a calculated one from the Alexandria database"}, "ground_state": {"method": "r²SCAN", "program": "dft", "energy_above_hull_meV_per_atom": 53, "magnetic_order": "antiferromagnetic"}, "notes_on_the_results": {"notes": ["With so small a gap the electrons are smeared by 0.15 eV, as a metal's are, which can put some of them across it.", "The band gap in r²SCAN is too small for Born charges, so the LO–TO splitting is left out near Γ, and the top of each band of modes may be too low. So may the highest frequency, and any gap between the bands may be too wide or not be real.", "The zone's boundary is listed only where a wave doubles the cell. The softest mode there has 48% of its kinetic energy on Ca, 33% on Nb and 19% on O, and moves the atoms mostly across the wavevector. Ca moves furthest.", "The spectrum has no gap wider than 6 cm⁻¹.", "The forces are those of its calculated antiferromagnetic order at 0 K.", "The remaining notes are on the crystal's structure and ground state.", "In its magnetic order, a distortion strains the crystal by up to 0.6% and shifts atoms by up to 0.06 Å, which is averaged out in the structure that is given.", "Without a U, the gap in r²SCAN of a compound with moments on an open d shell can be several times too narrow."]}, "run_times": {"this_property": ["r²SCAN single point, 42 runs (spin-polarised): from 21 s (30 atoms, 108 k-points) to 3.4 min (60 atoms, 54 k-points) on 16 vCPUs (AMD EPYC), summing to 69 min.", "phonopy, phonon spectrum and thermal properties from given force constants (15 atoms): 2 s on 4 vCPUs (AMD EPYC).", "phonopy, phonon density of states from given force constants (15 atoms): 2 s on 4 vCPUs (AMD EPYC).", "phonopy, phonon dispersion from given force constants (15 atoms): 1 s on 4 vCPUs (AMD EPYC).", "Together these used 18 vCPU-hours."]}}